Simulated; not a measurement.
{"formula": "CuMn2SnCl8", "space_group": "P2/m", "property": "relaxed structure and formation energy", "method": {"name": "r²SCAN+U (U = 1.7 eV on Mn)", "program": "dft", "known_error": "On oxides and halides with a U in our tests, it missed measured formation enthalpies by 0.03 eV per atom and volumes by 1% on average. Its competing phases and elements may have used any of our builds. Put on one zero, their energies agreed within 0.13 meV per atom in nine of ten, but about one magnetic run in fifty ended in another state."}, "notes": ["A learned potential took the relaxation's first steps, and DFT finished it. No distortion of lower symmetry was looked for, except any that an order of spins or orbitals brings, so the crystal may be unstable against one.", "The values with spin–orbit coupling rest on a further run, with no atom moved and the spins started along c. All the others leave it out.", "The hull is built from a list of measured and predicted phases of these elements, in the same method. Most of those were relaxed by a learned potential and then loosely by DFT, which in a few left the potential's cell as it was.", "The energies of the metals with a U, and of O₂, F₂ and Cl₂, each have a shift that is fitted to measured formation enthalpies.", "The states at the Fermi level are averaged over about 0.1 eV.", "A label such as Cl1 counts that element's sites, in the structure's order.", "The formation energy is relative to fcc Cu, Mn's fitted energy, grey Sn and Cl₂'s fitted energy.", "Our list of phases has no other structure of this formula, so none was compared.", "r²SCAN binds monovalent Cu in halides too weakly against divalent Cu and the metal, by 0.3 to 0.5 eV for each Cu atom in our tests against measurement. So it makes the real CuCl, CuBr and CuI unstable, and halides with less Cu too stable.", "r²SCAN+U can choose the wrong magnetic order, or give one to a crystal that really has none."], "caution": "Some of these results are doubtful; see the notes after them.", "structure": {"cell": {"a": 5.986, "b": 7.634, "c": 6.314, "beta": 92.72}, "sites": [["Cu", "1a", 0, 0, 0], ["Mn", "2l", 0.5, 0.2347, 0.5], ["Sn", "1b", 0, 0.5, 0], ["Cl", "2m", 0.2738, 0, 0.6587], ["Cl", "2n", 0.2916, 0.5, 0.6528], ["Cl", "4o", 0.2307, 0.2152, 0.1649]], "relaxed_in": "r²SCAN+U (U = 1.7 eV on Mn)", "before_relaxation": {"source": "a calculated one from the Alexandria database", "space_group": "P2/m", "cell": {"a": 6.11, "b": 7.639, "c": 6.23, "beta": 92.87}, "sites": [["Cu", "1a", 0, 0, 0], ["Mn", "2l", 0.5, 0.2351, 0.5], ["Sn", "1b", 0, 0.5, 0], ["Cl", "2m", 0.2978, 0, 0.6789], ["Cl", "2n", 0.3101, 0.5, 0.6682], ["Cl", "4o", 0.2167, 0.2209, 0.1944]]}}, "values": {"formation_energy_eV_per_atom": -1.219, "energy_above_hull_meV_per_atom": 78, "band_gap_eV": 0.0, "states_at_fermi_level_per_eV_per_atom": 0.27, "unenhanced_sommerfeld_coefficient_mJ_per_K2_per_mol_of_atoms": 0.63, "density_g_per_cm3": 3.32, "volume_Å3_per_atom": 24.02, "magnetic_order": "ferrimagnetic", "kind_of_order_is_decided_in_this_method": false, "net_moment_μB_per_formula_unit": 9.0, "formation_energy_with_spin_orbit_eV_per_atom": -1.216, "band_gap_with_spin_orbit_eV": 0.0, "states_at_fermi_level_with_spin_orbit_per_eV_per_atom": 0.27, "dimensions_of_bonding": 3, "is_polar": false, "nearest_neighbours_Å": {"Cu–Cl": 2.36, "Mn–Cl": 2.49, "Sn–Cl": 2.75}, "neighbours": {"Cu": "6 Cl (4 at 2.36 and 2 at 2.77 Å) [CuCl₆ octahedron, uneven bonds]", "Mn": "6 Cl (2 at 2.49, 2 at 2.59 and 2 at 2.60 Å) [MnCl₆ octahedron, angles 77 to 98°]", "Sn": "6 Cl (4 at 2.75 and 2 at 2.87 Å) [SnCl₆ octahedron, angles 76 to 104°]", "Cl1": "2 Mn at 2.49 Å (92° apart) and 1 Cu at 2.77 Å", "Cl2": "2 Mn at 2.59 Å (103° apart) and 1 Sn at 2.87 Å", "Cl3": "1 Cu at 2.36 Å, 1 Mn at 2.60 Å and 1 Sn at 2.75 Å"}, "shortest_distances_of_other_pairs_Å": {"Mn–Mn": 3.58, "Cu–Sn": 3.82}, "lowest_mixture_of_other_formulas": [{"formula": "MnCl2", "space_group": "R-3m", "share_of_atoms": 0.417, "formation_energy_eV_per_atom": -1.637, "structure_is_from": "the Materials Project"}, {"formula": "MnSnCl6", "space_group": "P-31c", "share_of_atoms": 0.222, "formation_energy_eV_per_atom": -1.33, "structure_is_by_analogy": true}, {"formula": "Cu3Cl4", "space_group": "I-42m", "share_of_atoms": 0.194, "formation_energy_eV_per_atom": -0.68, "structure_is_from": "OQMD"}, {"formula": "SnCl2", "space_group": "Pnma", "share_of_atoms": 0.167, "formation_energy_eV_per_atom": -1.127, "structure_is_from": "the Materials Project"}], "energy_above_that_mixture_meV_per_atom": 78}, "notes_on_the_results": {"notes": ["Through its 6 Cl, Cu shares edges with 2 Sn, and corners with 8 Mn. Through its 6 Cl, Mn shares edges with 2 Mn, and corners with 4 Cu and 4 Sn. Through its 6 Cl, Sn shares edges with 2 Cu, and corners with 8 Mn.", "The magnetic order is undecided, since the lowest states are too close to rank with confidence.", "Occupations of the d shells' natural orbitals, out of 1 for each spin, with U = 1.7 eV on Mn: Mn, majority 1.00 × 3, 0.99, 0.98 and minority 0.10, 0.08, 0.03, 0.02 × 2.", "The electrons with a U may settle in several states, and this is the lowest that a search found in this cell.", "Its Fermi level lies about 0.3 eV below a gap of about 2.9 eV, with 1 hole between them for every 12 atoms.", "The crystal comes out as a metal with its U, which suits insulators: a U favours moments, and an order of charges or orbitals that would open a gap can be missed."]}, "run_times": {"relaxation_and_ground_state": ["The learned potential PET-OMat, first guess at the structure, which DFT may not use (12 atoms): 9 s on 4 vCPUs (AMD EPYC).", "r²SCAN+U single point, 4 runs (12 atoms, spin-polarised): from 19 s (24 k-points, light settings) to 27 s (36 k-points) on 4 vCPUs (Intel Xeon), summing to 92 s.", "r²SCAN+U single point, 24 runs (spin-polarised): from 6 s (12 atoms, 96 k-points, light settings) to 93 s (24 atoms, 168 k-points) on 16 vCPUs, summing to 9.1 min.", "r²SCAN+U search for the lowest filling of the orbitals, 2 runs (12 atoms, 8 k-points, spin-polarised, light settings): 30 to 37 s each on 4 vCPUs (Intel Xeon).", "r²SCAN+U relaxation, 3 runs (spin-polarised): from 45 s (12 atoms, 144 k-points, 8 steps) to 2.1 min (24 atoms, 80 k-points, 6 steps) on 16 vCPUs (Intel Xeon), summing to 3.8 min.", "r²SCAN+U single point with band energies, 3 runs (12 atoms, 336 k-points, spin-polarised): from 39 s (bands at 30 k-points) to 2.1 min (bands at 60 k-points) on 16 vCPUs (Intel Xeon), summing to 3.8 min.", "r²SCAN+U single point with density of states (12 atoms, 72 k-points, 576-point k-mesh for the density of states, spin-polarised): 97 s on 16 vCPUs (Intel Xeon).", "r²SCAN+U+SOC single point with density of states (12 atoms, 72 k-points, 576-point k-mesh for the density of states): 1.9 min on 16 vCPUs (Intel Xeon).", "Together these used 5.5 vCPU-hours."]}}